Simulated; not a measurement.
{"formula": "Eu2RhCuIn4", "space_group": "Amm2", "property": "electric field gradients and quadrupole couplings", "method": {"name": "r²SCAN", "program": "dft", "known_error": "In our tests on 74 crystals, none a known magnet or with a U, 83 quadrupole couplings lay typically 10% from the measured ones, but small ones can be far off, and in four salts with nearly degenerate d orbitals Fe's Mössbauer splittings were mostly 1.6 to 3 times too large."}, "notes": ["The gradients are for atoms at rest. Vzz is the tensor's principal value of largest size. A coupling is the size of eQVzz/h, for the isotope's tabulated quadrupole moment Q (Stone, IAEA, INDC(NDS)-0833, 2021). A site's number counts its element's sites in the structure's order.", "Spin–orbit coupling is left out, which can move the gradients at and beside Eu and In. In our tests it moved some heavy elements' by next to nothing, and Bi's in Bi₂Se₃ by over half.", "We haven't compared a gradient at Eu with measurement, so the known error doesn't cover it.", "The gradients are those of the magnetic state, whose order, uneven filling of the orbitals or slight distortion can give a site a gradient or an asymmetry that the structure's symmetry forbids. Where it makes a site's atoms differ, the largest is given. An NQR line leaves out the hyperfine field of that order, which would split it.", "The remaining notes are on the crystal's structure and ground state.", "r²SCAN puts Eu's filled 4f levels too high, which narrows the gap of a compound of divalent Eu or closes it, and its volume can be 5% too small.", "r²SCAN can choose the wrong magnetic order in a metal."], "caution": "Some of these results are doubtful; see the notes after them.", "structure": {"cell": {"a": 7.706, "b": 4.461, "c": 10.679}, "sites": [["Eu", "2a", 0, 0, 0], ["Eu", "2b", 0.5, 0, 0.1247], ["Rh", "2a", 0, 0, 0.2758], ["Cu", "2b", 0.5, 0, 0.8414], ["In", "4c", 0.1987, 0, 0.7117], ["In", "4c", 0.3047, 0, 0.4129]], "relaxed_in": "r²SCAN", "starting_structure": "a calculated one from the Open Quantum Materials Database"}, "values": {"sites": {"Eu1": {"Vzz_1e21_V_per_m2": 9.08, "asymmetry": 0.89, "isotope": "151Eu", "quadrupole_coupling_size_MHz": 198, "highest_NQR_line_MHz": 53.4}, "Eu2": {"Vzz_1e21_V_per_m2": 8.69, "asymmetry": 0.23, "isotope": "151Eu", "quadrupole_coupling_size_MHz": 190, "highest_NQR_line_MHz": 56.4}, "Rh": {"Vzz_1e21_V_per_m2": 6.37, "asymmetry": 0.43}, "Cu": {"Vzz_1e21_V_per_m2": -1.66, "asymmetry": 0.46, "Vzz_axis": "along b", "isotope": "63Cu", "quadrupole_coupling_size_MHz": 8.81, "highest_NQR_line_MHz": 4.56}, "In1": {"Vzz_1e21_V_per_m2": 10.4, "asymmetry": 0.02, "isotope": "115In", "quadrupole_coupling_size_MHz": 194, "highest_NQR_line_MHz": 32.3}, "In2": {"Vzz_1e21_V_per_m2": 6.32, "asymmetry": 0.78, "isotope": "115In", "quadrupole_coupling_size_MHz": 118, "highest_NQR_line_MHz": 18.7}}}, "ground_state": {"method": "r²SCAN", "program": "dft", "energy_above_hull_meV_per_atom": 31, "magnetic_order": "ferromagnetic"}, "notes_on_the_results": {"notes": ["By Löwdin's projections, Cu's d orbitals hold 9.72 electrons, and dxy + dx²−y² − (dxz + dyz)/2 − dz² is −0.01, with z along the axis of Vzz. These counts move charge from anions to cations, so they compare only between sites with like neighbours, and to about 0.03 electron. A positive imbalance makes Vzz more positive, but uneven p orbitals, which aren't counted, often outweigh it.", "At Eu1, Eu2, Rh, In1 and In2, a coarser mesh of k-points may change the gradient by up to a quarter, or by 0.04 × 10²¹ V/m² where it is small.", "Where the asymmetry is near 1, Vzz's sign and axis say little."]}, "run_times": {"this_property": ["r²SCAN single point with electric field gradients, 2 runs (8 atoms, spin-polarised): 2.2 min (1,080 k-points) and 4.9 min (2,240 k-points) on 16 vCPUs (Intel Xeon).", "r²SCAN single point (8 atoms, 576 k-points, spin-polarised): 82 s on 16 vCPUs (Intel Xeon).", "Together these used 2.2 vCPU-hours."]}}